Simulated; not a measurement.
{"formula": "Cu3Sn", "space_group": "Pmmn", "property": "dilute substitutional solute", "of": {"solute": "Au"}, "method": {"name": "r²SCAN supercell, relaxed in a fixed cell and corrected for its strain", "program": "dft", "known_error": "In pure non-magnetic metals, plain r²SCAN missed 22 measured heats of solution by 0.13 eV on average and up to 0.5, 32 changes of volume by 0.6 Å³ and up to 3.8, with transition metals' the worst, and 18 bindings with a vacancy by 0.07 eV and up to 0.2, and all three heats at saturation were 0.3 to 0.7 eV too high; no compound was checked."}, "notes": ["One atom of Au took the place of one of Sn or Cu in a supercell of 64 atoms that repeats every 10.2 Å, and the atoms were relaxed in the fixed cell. Each of three unlike sites was calculated.", "An element's sites are numbered in the order in which the structure lists them.", "The values leave out spin–orbit coupling.", "The remaining notes are on the crystal's structure and ground state.", "r²SCAN puts grey tin, the reference for Sn, about 0.1 eV per atom too far below white tin, the metal (against the real difference in Mehl et al., arXiv:2010.07168). So a metal's formation energy can be about 0.1 eV too high for each Sn atom, as our fit to measured intermetallics also finds, with a wide scatter. That changes its energy above the hull only where elemental Sn is a competing phase."], "caution": "The crystal's structure or ground state is in some doubt; see the notes after the results.", "values": {"replaces": "Sn", "heat_of_solution_from_its_element_eV": -0.19, "chemical_potential_of_the_replaced_atom_for_that_heat_from_its_element_eV": 0.0, "heat_of_solution_at_saturation_eV": 0.13, "change_of_volume_Å3_per_solute_atom": -4.1}, "structure": {"origin_choice": 2, "cell": {"a": 4.288, "b": 5.46, "c": 4.792}, "sites": [["Cu", "2a", 0.25, 0.25, 0.201], ["Cu", "4e", 0.25, 0.503, 0.6553], ["Sn", "2b", 0.25, 0.75, 0.1578]], "relaxed_in": "r²SCAN", "starting_structure": "a calculated one from the Materials Project"}, "ground_state": {"method": "r²SCAN", "program": "dft", "energy_above_hull_meV_per_atom": 32, "magnetic_order": "none"}, "notes_on_the_results": {"notes": ["Its heat of solution on Sn is −0.19 eV, counted from fcc Au (space group Fm-3m), so dissolving it gives off heat. By these energies the host lies above a mixture of other phases, and so can't grow in equilibrium. The conditions that those would set stand in for its growth, with a chemical potential, counted from the element at 0 K, of 0.00 eV for Sn. The heat would be 0.06 eV on Cu1 and 0.08 eV on Cu2. At saturation the heat on Sn is 0.13 eV, with chemical potentials, counted from the elements at 0 K, of −0.32 eV for Au and 0.00 eV for Sn, in equilibrium with elemental Cu, elemental Sn and solid CuAuSn₂ from OQMD. That heat depends on how stable solid CuAuSn₂ really is, for which only a predicted structure was used. The higher the heat at saturation, the less dissolves. The host lies 32 meV per atom above its competing phases of other formulas, and is taken as level with them for the chemical potentials, which is a convention: setting them by the host and some of those phases could move a heat by many times that much.", "With the Au on Sn, relaxing moves the nearest atoms: 12 Cu by 0.03 Å inwards on average. The Au ends 0.04 Å off the site, and as nearest neighbours has 12 Cu at 2.70 Å. By the cell's stress and the host's bulk modulus, each atom of Au would shrink the crystal by 4.1 Å³, or 29% of a mean atom's volume. This state has no moments, and no run started with one on the solute.", "On Cu1 the Au would change the volume by +7.4 Å³, and has 8 Cu at 2.67 to 2.97 Å and 4 Sn at 2.81 Å. On Cu2 it would change the volume by +7.4 Å³, and has 8 Cu at 2.67 to 2.94 Å and 4 Sn at 2.78 to 2.84 Å.", "No site between the atoms was calculated. Each cell was relaxed again after the Au had been pushed 0.3 Å off its place, so that no symmetry could hold it. That gained no more than 0.02 eV. A lower form may still have been missed. Zero-point motion and the entropy of vibrations are left out.", "The remaining notes are on the crystal's structure and ground state.", "Another structure of this formula, one from the Materials Project in space group P6_3/mmc, lies 5 meV per atom below the crystal."]}, "run_times": {"this_property": ["Choice of a supercell: 2 s on 16 vCPUs (Intel Xeon).", "r²SCAN single point (8 atoms, 1,512 k-points): 27 s on 4 vCPUs (Intel Xeon 6975P-C).", "r²SCAN single point, 8 runs: from 12 s (8 atoms, 1,512 k-points) to 4.2 min (64 atoms, 189 k-points) on 16 vCPUs (AMD EPYC), summing to 17 min.", "r²SCAN relaxation in a fixed cell, 9 runs (64 atoms, 3×3×3 k-mesh): from 51 s (4 steps) to 2.5 min (5 steps) on 16 vCPUs (AMD EPYC), summing to 14 min.", "Together these used 8.3 vCPU-hours.", "Its runs, timed or not, include those on the perfect crystal, but not any shared ones behind its elements' energies and its competing phases."]}}